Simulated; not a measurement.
{"formula": "MnRu5Si4", "space_group": "P4/mmm", "property": "altermagnetism and spin splitting", "method": {"name": "r²SCAN", "program": "dft", "known_error": "Its classing of a given order agreed with a second analysis for all 137 antiferromagnets in our tests, so it is as sure as the calculated order and structure."}, "notes": ["In the calculated order, spins are opposed in half of the Mn–Mn pairs at 2.92 Å and in half at 4.12 Å. The real crystal's pattern can be another.", "The remaining notes are on the crystal's structure and ground state.", "r²SCAN can give a metal moments that are too large, or that the real one lacks, and can choose the wrong order."], "caution": "The crystal's structure or ground state is in some doubt; see the notes after the results.", "values": {"is_altermagnet": false, "largest_spin_moment_within_a_sphere_μB": 3.66}, "structure": {"cell": {"a": 2.916, "c": 14.809}, "sites": [["Mn", "1a", 0, 0, 0], ["Ru", "1d", 0.5, 0.5, 0.5], ["Ru", "2h", 0.5, 0.5, 0.112], ["Ru", "2h", 0.5, 0.5, 0.3051], ["Si", "2g", 0, 0, 0.201], ["Si", "2g", 0, 0, 0.4007]], "relaxed_in": "r²SCAN", "starting_structure": "a calculated one from the Alexandria database"}, "ground_state": {"method": "r²SCAN", "program": "dft", "energy_above_hull_meV_per_atom": 36, "magnetic_order": "antiferromagnetic"}, "notes_on_the_results": {"notes": ["It isn't an altermagnet, since a translation takes one spin's atoms to the other's, which makes the two spins' bands the same at every k-point. None of the orders that were searched is one.", "The remaining notes are on the crystal's structure and ground state.", "In its magnetic order, a distortion shifts atoms by up to 0.02 Å, which is averaged out in the structure that is given."]}}